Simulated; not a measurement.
{"series": "Guests at the coincidence interface of Cu(111) with Si-terminated 3C-SiC(111)", "what_changes": "the guest", "about": "These values are gathered from the members' own records, and the series may have further members that aren't given here. A pair of members is compared in the methods that have both. The methods disagree on it if two put it in opposite orders, each by more than any stated margin, and it's otherwise too close to tell if one is within that margin. Signs are counted likewise. A percentage is null where the mean size is within the margin. Agreement between methods doesn't show that they're right.", "quantities": [{"quantity": "segregation energy, in eV: the guest's lowest form at the interface less its lowest in the bulk, so negative where it's bound", "methods_and_checks": [{"for": ["H", "B", "C", "O", "F", "Mg", "Al", "Si", "P", "S", "Cl", "Ti", "V", "Ni", "Zn", "Ga", "Ge", "Zr", "Nb", "Mo", "Ru", "Pd", "Ag", "In", "Sn", "Hf", "Ta", "W", "Re", "Pt", "Au", "Bi"], "about": "r²SCAN relaxations, from a learned potential's search, with the other methods as single points on those structures, scaled to their own lattices. They're at 0 K, with one guest in a small periodic cell. In our tests on 6 cases at interfaces, twice the area moved the lowest segregation energy by 0.04 eV on average (8% of the mean size, and at most 0.11 eV), and the change in the work of separation by 0.07 eV on average (8% of the mean size, and at most 0.18 eV). Harder searches on other potentials found a form over 0.05 eV lower, in the bulk or at the interface, in none of 20 random cases, and on the faces in 4 of 20. None of those tests had a compound wire or SiO2. Too few measurements could be compared to pass or fail our segregation energies at interfaces. Against the only one, a loosely measured enthalpy at Al's interface with Al₂O₃, r²SCAN bound the guest too weakly, by 57% of the measured size."}, {"for": ["Cr", "Mn", "Co"], "about": "r²SCAN relaxations, from a learned potential's search, with the other methods as single points on those structures, scaled to their own lattices. They're at 0 K, with one guest in a small periodic cell. In our tests on 6 cases at interfaces, twice the area moved the lowest segregation energy by 0.04 eV on average (8% of the mean size, and at most 0.11 eV), and the change in the work of separation by 0.07 eV on average (8% of the mean size, and at most 0.18 eV). Harder searches on other potentials found a form over 0.05 eV lower, in the bulk or at the interface, in none of 20 random cases, and on the faces in 4 of 20. None of those tests had a compound wire or SiO2. Too few measurements could be compared to pass or fail our segregation energies at interfaces. Against the only one, a loosely measured enthalpy at Al's interface with Al₂O₃, r²SCAN bound the guest too weakly, by 57% of the measured size."}], "members": [{"member": "H", "r²SCAN": -0.15, "PBEsol": -0.13, "RPBE": -0.15}, {"member": "B", "r²SCAN": -0.99, "PBEsol": -1.01, "RPBE": -0.86}, {"member": "C", "r²SCAN": -0.48, "PBEsol": -0.28, "RPBE": -0.43}, {"member": "O", "r²SCAN": -2.67, "PBEsol": -2.43, "RPBE": -2.52}, {"member": "F", "r²SCAN": -2.4, "PBEsol": -2.19, "RPBE": -2.25}, {"member": "Mg", "r²SCAN": -0.27, "PBEsol": -0.22, "RPBE": -0.25}, {"member": "Al", "r²SCAN": 0.03, "PBEsol": 0.04, "RPBE": 0.0}, {"member": "Si", "r²SCAN": -0.34, "PBEsol": -0.25, "RPBE": -0.33}, {"member": "P", "r²SCAN": -0.94, "PBEsol": -0.78, "RPBE": -0.82}, {"member": "S", "r²SCAN": -1.38, "PBEsol": -1.15, "RPBE": -1.27}, {"member": "Cl", "r²SCAN": -1.56, "PBEsol": -1.34, "RPBE": -1.47}, {"member": "Ti", "r²SCAN": -0.95, "PBEsol": -0.9, "RPBE": -0.88}, {"member": "V", "r²SCAN": -0.91, "PBEsol": -0.91, "RPBE": -0.83}, {"member": "Cr", "r²SCAN": -0.51, "PBEsol": -0.59, "RPBE": -0.48}, {"member": "Mn", "r²SCAN": -0.31, "PBEsol": -0.34, "RPBE": -0.3}, {"member": "Co", "r²SCAN": -0.26, "PBEsol": -0.46, "RPBE": -0.4}, {"member": "Ni", "r²SCAN": -0.17, "PBEsol": -0.18, "RPBE": -0.15}, {"member": "Zn", "r²SCAN": 0.0, "PBEsol": 0.0, "RPBE": -0.02}, {"member": "Ga", "r²SCAN": -0.06, "PBEsol": 0.0, "RPBE": -0.07}, {"member": "Ge", "r²SCAN": -0.45, "PBEsol": -0.33, "RPBE": -0.38}, {"member": "Zr", "r²SCAN": -1.07, "PBEsol": -1.01, "RPBE": -1.04}, {"member": "Nb", "r²SCAN": -1.22, "PBEsol": -1.18, "RPBE": -1.14}, {"member": "Mo", "r²SCAN": -1.28, "PBEsol": -1.26, "RPBE": -1.18}, {"member": "Ru", "r²SCAN": -1.02, "PBEsol": -0.99, "RPBE": -0.91}, {"member": "Pd", "r²SCAN": -0.26, "PBEsol": -0.23, "RPBE": -0.26}, {"member": "Ag", "r²SCAN": -0.09, "PBEsol": -0.07, "RPBE": -0.12}, {"member": "In", "r²SCAN": -0.06, "PBEsol": -0.05, "RPBE": -0.14}, {"member": "Sn", "r²SCAN": -0.29, "PBEsol": -0.19, "RPBE": -0.32}, {"member": "Hf", "r²SCAN": -0.94, "PBEsol": -0.88, "RPBE": -0.9}, {"member": "Ta", "r²SCAN": -1.07, "PBEsol": -1.03, "RPBE": -0.99}, {"member": "W", "r²SCAN": -1.16, "PBEsol": -1.13, "RPBE": -1.05}, {"member": "Re", "r²SCAN": -1.15, "PBEsol": -1.11, "RPBE": -1.02}, {"member": "Pt", "r²SCAN": -0.5, "PBEsol": -0.43, "RPBE": -0.49}, {"member": "Au", "r²SCAN": -0.4, "PBEsol": -0.33, "RPBE": -0.4}, {"member": "Bi", "r²SCAN": -0.65, "PBEsol": -0.53, "RPBE": -0.61}], "agreement": {"margin": 0.05, "PBEsol against r²SCAN": {"on_each_member's_sign": {"agree": 31, "disagree": 0, "too_close_to_tell": 4}, "on_each_pair's_order": {"agree": 531, "disagree": 7, "too_close_to_tell": 57}, "mean_difference": 0.0589, "mean_absolute_difference_as_percent_of_the_mean_size": 10.5, "mean_absolute_difference_in_changes_between_members_as_percent_of_their_mean_size": 14.2}, "RPBE against r²SCAN": {"on_each_member's_sign": {"agree": 33, "disagree": 0, "too_close_to_tell": 2}, "on_each_pair's_order": {"agree": 540, "disagree": 1, "too_close_to_tell": 54}, "mean_difference": 0.0429, "mean_absolute_difference_as_percent_of_the_mean_size": 8.4, "mean_absolute_difference_in_changes_between_members_as_percent_of_their_mean_size": 11.0}}}, {"quantity": "change in the ideal work of separation, in eV for each guest, when the interface is parted into two free faces, with the guest on the face of the wire", "methods_and_checks": [{"for": ["H", "B", "C", "O", "F", "Mg", "Al", "Si", "P", "S", "Cl", "Ti", "V", "Ni", "Zn", "Ga", "Ge", "Zr", "Mo", "Ru", "Pd", "Ag", "In", "Sn", "Hf", "Ta", "W", "Re", "Pt", "Au", "Bi"], "about": "r²SCAN relaxations, from a learned potential's search, with the other methods as single points on those structures, scaled to their own lattices. They're at 0 K, with one guest in a small periodic cell. In our tests on 6 cases at interfaces, twice the area moved the lowest segregation energy by 0.04 eV on average (8% of the mean size, and at most 0.11 eV), and the change in the work of separation by 0.07 eV on average (8% of the mean size, and at most 0.18 eV). Harder searches on other potentials found a form over 0.05 eV lower, in the bulk or at the interface, in none of 20 random cases, and on the faces in 4 of 20. None of those tests had a compound wire or SiO2. This sort missed its lab check, of the sign of a guest's effect on adhesion. With the guest in the lowest form that counted on either face, r²SCAN (in some cases r²SCAN+rVV10) had the right sign in 12 of 13 cases where it lowers a measured adhesion, and in 6 of 11 where it raises one (3 of 11 before we found values on oxides' faces unsound, and stopped counting them). With the guest kept on the wire's face those were 9 of 13 and 9 of 11. Most of the measurements are loose, and a bare face can be far more reactive than a real one."}, {"for": ["Cr", "Mn", "Co"], "about": "r²SCAN relaxations, from a learned potential's search, with the other methods as single points on those structures, scaled to their own lattices. They're at 0 K, with one guest in a small periodic cell. In our tests on 6 cases at interfaces, twice the area moved the lowest segregation energy by 0.04 eV on average (8% of the mean size, and at most 0.11 eV), and the change in the work of separation by 0.07 eV on average (8% of the mean size, and at most 0.18 eV). Harder searches on other potentials found a form over 0.05 eV lower, in the bulk or at the interface, in none of 20 random cases, and on the faces in 4 of 20. None of those tests had a compound wire or SiO2. This sort missed its lab check, of the sign of a guest's effect on adhesion. With the guest in the lowest form that counted on either face, r²SCAN (in some cases r²SCAN+rVV10) had the right sign in 12 of 13 cases where it lowers a measured adhesion, and in 6 of 11 where it raises one (3 of 11 before we found values on oxides' faces unsound, and stopped counting them). With the guest kept on the wire's face those were 9 of 13 and 9 of 11. Most of the measurements are loose, and a bare face can be far more reactive than a real one."}], "members": [{"member": "H", "note": "In r²SCAN, PBEsol and RPBE, on the faces, the cell without the guest is magnetic, and the guest can change its moments. The clean Cu parts more easily within itself, so this isn't where the joint would break, and its own atoms may also gain by staying on the other face. ", "r²SCAN": -0.61, "PBEsol": -0.55, "RPBE": -0.5}, {"member": "B", "note": "In r²SCAN, PBEsol and RPBE, on the faces, the cell without the guest is magnetic, and the guest can change its moments. The clean Cu parts more easily within itself, so this isn't where the joint would break, and its own atoms may also gain by staying on the other face. ", "r²SCAN": 0.66, "PBEsol": 0.67, "RPBE": 0.67}, {"member": "C", "note": "In r²SCAN, PBEsol and RPBE, on the faces, the cell without the guest is magnetic, and the guest can change its moments. The clean Cu parts more easily within itself, so this isn't where the joint would break, and its own atoms may also gain by staying on the other face. ", "r²SCAN": 0.19, "PBEsol": -0.01, "RPBE": 0.22}, {"member": "O", "note": "In r²SCAN, PBEsol and RPBE, on the faces, the cell without the guest is magnetic, and the guest can change its moments. The clean Cu parts more easily within itself, so this isn't where the joint would break, and its own atoms may also gain by staying on the other face. ", "r²SCAN": 0.81, "PBEsol": 0.43, "RPBE": 0.71}, {"member": "F", "note": "In r²SCAN, PBEsol and RPBE, on the faces, the cell without the guest is magnetic, and the guest can change its moments. The clean Cu parts more easily within itself, so this isn't where the joint would break, and its own atoms may also gain by staying on the other face. ", "r²SCAN": -0.02, "PBEsol": -0.29, "RPBE": 0.03}, {"member": "Mg", "note": "In r²SCAN, PBEsol and RPBE, on the faces, the cell without the guest is magnetic, and the guest can change its moments. The clean Cu parts more easily within itself, so this isn't where the joint would break, and its own atoms may also gain by staying on the other face. ", "r²SCAN": -0.33, "PBEsol": -0.41, "RPBE": -0.1}, {"member": "Al", "note": "In r²SCAN, PBEsol and RPBE, on the faces, the cell without the guest is magnetic, and the guest can change its moments. The clean Cu parts more easily within itself, so this isn't where the joint would break, and its own atoms may also gain by staying on the other face. ", "r²SCAN": -0.2, "PBEsol": -0.21, "RPBE": -0.02}, {"member": "Si", "note": "In r²SCAN, PBEsol and RPBE, on the faces, the cell without the guest is magnetic, and the guest can change its moments. The clean Cu parts more easily within itself, so this isn't where the joint would break, and its own atoms may also gain by staying on the other face. ", "r²SCAN": -0.1, "PBEsol": -0.13, "RPBE": 0.04}, {"member": "P", "note": "In r²SCAN, PBEsol and RPBE, on the faces, the cell without the guest is magnetic, and the guest can change its moments. The clean Cu parts more easily within itself, so this isn't where the joint would break, and its own atoms may also gain by staying on the other face. ", "r²SCAN": -0.06, "PBEsol": -0.1, "RPBE": 0.04}, {"member": "S", "note": "In r²SCAN, PBEsol and RPBE, on the faces, the cell without the guest is magnetic, and the guest can change its moments. The clean Cu parts more easily within itself, so this isn't where the joint would break, and its own atoms may also gain by staying on the other face. ", "r²SCAN": -0.84, "PBEsol": -0.82, "RPBE": -0.73}, {"member": "Cl", "note": "In r²SCAN, PBEsol and RPBE, on the faces, the cell without the guest is magnetic, and the guest can change its moments. The clean Cu parts more easily within itself, so this isn't where the joint would break, and its own atoms may also gain by staying on the other face. ", "r²SCAN": -2.25, "PBEsol": -2.24, "RPBE": -1.95}, {"member": "Ti", "note": "In r²SCAN, PBEsol and RPBE, on the faces, the cell without the guest is magnetic, and the guest can change its moments. The clean Cu parts more easily within itself, so this isn't where the joint would break, and its own atoms may also gain by staying on the other face. ", "r²SCAN": 0.75, "PBEsol": 0.71, "RPBE": 0.71}, {"member": "V", "note": "In r²SCAN, PBEsol and RPBE, on the faces, the cell without the guest is magnetic, and the guest can change its moments. The clean Cu parts more easily within itself, so this isn't where the joint would break, and its own atoms may also gain by staying on the other face. ", "r²SCAN": 0.89, "PBEsol": 0.81, "RPBE": 0.8}, {"member": "Cr", "r²SCAN": 0.41, "PBEsol": 0.68, "RPBE": 0.57}, {"member": "Mn", "r²SCAN": 0.19, "PBEsol": 0.42, "RPBE": 0.37}, {"member": "Co", "r²SCAN": 0.27, "PBEsol": 0.51, "RPBE": 0.42}, {"member": "Ni", "note": "In r²SCAN, PBEsol and RPBE, on the faces, the cell without the guest is magnetic, and the guest can change its moments. The clean Cu parts more easily within itself, so this isn't where the joint would break, and its own atoms may also gain by staying on the other face. ", "r²SCAN": 0.21, "PBEsol": 0.22, "RPBE": 0.19}, {"member": "Zn", "note": "In r²SCAN, PBEsol and RPBE, on the faces, the cell without the guest is magnetic, and the guest can change its moments. The clean Cu parts more easily within itself, so this isn't where the joint would break, and its own atoms may also gain by staying on the other face. ", "r²SCAN": -0.25, "PBEsol": -0.25, "RPBE": -0.18}, {"member": "Ga", "note": "In r²SCAN, PBEsol and RPBE, on the faces, the cell without the guest is magnetic, and the guest can change its moments. The clean Cu parts more easily within itself, so this isn't where the joint would break, and its own atoms may also gain by staying on the other face. ", "r²SCAN": -0.42, "PBEsol": -0.47, "RPBE": -0.3}, {"member": "Ge", "note": "In r²SCAN, PBEsol and RPBE, on the faces, the cell without the guest is magnetic, and the guest can change its moments. The clean Cu parts more easily within itself, so this isn't where the joint would break, and its own atoms may also gain by staying on the other face. ", "r²SCAN": -0.38, "PBEsol": -0.43, "RPBE": -0.24}, {"member": "Zr", "note": "In r²SCAN, PBEsol and RPBE, on the faces, the cell without the guest is magnetic, and the guest can change its moments. The clean Cu parts more easily within itself, so this isn't where the joint would break, and its own atoms may also gain by staying on the other face. ", "r²SCAN": 0.7, "PBEsol": 0.7, "RPBE": 1.04}, {"member": "Mo", "note": "In r²SCAN, PBEsol and RPBE, on the faces, the cell without the guest is magnetic, and the guest can change its moments. The clean Cu parts more easily within itself, so this isn't where the joint would break, and its own atoms may also gain by staying on the other face. ", "r²SCAN": 1.1, "PBEsol": 1.08, "RPBE": 1.03}, {"member": "Ru", "note": "In r²SCAN, PBEsol and RPBE, on the faces, the cell without the guest is magnetic, and the guest can change its moments. The clean Cu parts more easily within itself, so this isn't where the joint would break, and its own atoms may also gain by staying on the other face. ", "r²SCAN": 1.15, "PBEsol": 1.12, "RPBE": 1.04}, {"member": "Pd", "note": "In r²SCAN, PBEsol and RPBE, on the faces, the cell without the guest is magnetic, and the guest can change its moments. The clean Cu parts more easily within itself, so this isn't where the joint would break, and its own atoms may also gain by staying on the other face. ", "r²SCAN": 0.08, "PBEsol": 0.09, "RPBE": 0.13}, {"member": "Ag", "note": "In r²SCAN, PBEsol and RPBE, on the faces, the cell without the guest is magnetic, and the guest can change its moments. The clean Cu parts more easily within itself, so this isn't where the joint would break, and its own atoms may also gain by staying on the other face. ", "r²SCAN": -0.49, "PBEsol": -0.47, "RPBE": -0.38}, {"member": "In", "note": "In r²SCAN, PBEsol and RPBE, on the faces, the cell without the guest is magnetic, and the guest can change its moments. The clean Cu parts more easily within itself, so this isn't where the joint would break, and its own atoms may also gain by staying on the other face. ", "r²SCAN": -1.17, "PBEsol": -1.14, "RPBE": -0.87}, {"member": "Sn", "note": "In r²SCAN, PBEsol and RPBE, on the faces, the cell without the guest is magnetic, and the guest can change its moments. The clean Cu parts more easily within itself, so this isn't where the joint would break, and its own atoms may also gain by staying on the other face. ", "r²SCAN": -1.21, "PBEsol": -1.23, "RPBE": -0.87}, {"member": "Hf", "note": "In r²SCAN, PBEsol and RPBE, on the faces, the cell without the guest is magnetic, and the guest can change its moments. The clean Cu parts more easily within itself, so this isn't where the joint would break, and its own atoms may also gain by staying on the other face. ", "r²SCAN": 0.69, "PBEsol": 0.64, "RPBE": 0.68}, {"member": "Ta", "note": "In r²SCAN, PBEsol and RPBE, on the faces, the cell without the guest is magnetic, and the guest can change its moments. The clean Cu parts more easily within itself, so this isn't where the joint would break, and its own atoms may also gain by staying on the other face. ", "r²SCAN": 0.79, "PBEsol": 0.77, "RPBE": 0.76}, {"member": "W", "note": "In r²SCAN, PBEsol and RPBE, on the faces, the cell without the guest is magnetic, and the guest can change its moments. The clean Cu parts more easily within itself, so this isn't where the joint would break, and its own atoms may also gain by staying on the other face. ", "r²SCAN": 0.97, "PBEsol": 0.94, "RPBE": 0.9}, {"member": "Re", "note": "In r²SCAN, PBEsol and RPBE, on the faces, the cell without the guest is magnetic, and the guest can change its moments. The clean Cu parts more easily within itself, so this isn't where the joint would break, and its own atoms may also gain by staying on the other face. ", "r²SCAN": 1.15, "PBEsol": 1.1, "RPBE": 1.04}, {"member": "Pt", "note": "In r²SCAN, PBEsol and RPBE, on the faces, the cell without the guest is magnetic, and the guest can change its moments. The clean Cu parts more easily within itself, so this isn't where the joint would break, and its own atoms may also gain by staying on the other face. ", "r²SCAN": 0.34, "PBEsol": 0.3, "RPBE": 0.4}, {"member": "Au", "note": "In r²SCAN, PBEsol and RPBE, on the faces, the cell without the guest is magnetic, and the guest can change its moments. The clean Cu parts more easily within itself, so this isn't where the joint would break, and its own atoms may also gain by staying on the other face. ", "r²SCAN": -0.23, "PBEsol": -0.25, "RPBE": -0.12}, {"member": "Bi", "note": "In r²SCAN, PBEsol and RPBE, on the faces, the cell without the guest is magnetic, and the guest can change its moments. The clean Cu parts more easily within itself, so this isn't where the joint would break, and its own atoms may also gain by staying on the other face. ", "r²SCAN": -2.12, "PBEsol": -2.08, "RPBE": -1.6}], "agreement": {"margin": 0.05, "PBEsol against r²SCAN": {"on_each_member's_sign": {"agree": 32, "disagree": 0, "too_close_to_tell": 2}, "on_each_pair's_order": {"agree": 519, "disagree": 11, "too_close_to_tell": 31}, "mean_difference": -0.0165, "mean_absolute_difference_as_percent_of_the_mean_size": 11.2, "mean_absolute_difference_in_changes_between_members_as_percent_of_their_mean_size": 12.3}, "RPBE against r²SCAN": {"on_each_member's_sign": {"agree": 30, "disagree": 0, "too_close_to_tell": 4}, "on_each_pair's_order": {"agree": 521, "disagree": 5, "too_close_to_tell": 35}, "mean_difference": 0.0959, "mean_absolute_difference_as_percent_of_the_mean_size": 20.7, "mean_absolute_difference_in_changes_between_members_as_percent_of_their_mean_size": 17.6}}}, {"quantity": "change in the ideal work of separation, in eV for each guest, when the interface is parted into two free faces, with the guest on the face of the other material", "methods_and_checks": [{"for": ["H", "B", "C", "O", "F", "Mg", "Al", "Si", "P", "S", "Cl", "Ti", "V", "Ni", "Zn", "Ga", "Ge", "Zr", "Mo", "Ru", "Pd", "Ag", "In", "Sn", "Hf", "Ta", "W", "Re", "Pt", "Au", "Bi"], "about": "r²SCAN relaxations, from a learned potential's search, with the other methods as single points on those structures, scaled to their own lattices. They're at 0 K, with one guest in a small periodic cell. In our tests on 6 cases at interfaces, twice the area moved the lowest segregation energy by 0.04 eV on average (8% of the mean size, and at most 0.11 eV), and the change in the work of separation by 0.07 eV on average (8% of the mean size, and at most 0.18 eV). Harder searches on other potentials found a form over 0.05 eV lower, in the bulk or at the interface, in none of 20 random cases, and on the faces in 4 of 20. None of those tests had a compound wire or SiO2. This sort missed its lab check, of the sign of a guest's effect on adhesion. With the guest in the lowest form that counted on either face, r²SCAN (in some cases r²SCAN+rVV10) had the right sign in 12 of 13 cases where it lowers a measured adhesion, and in 6 of 11 where it raises one (3 of 11 before we found values on oxides' faces unsound, and stopped counting them). With the guest kept on the wire's face those were 9 of 13 and 9 of 11. Most of the measurements are loose, and a bare face can be far more reactive than a real one."}, {"for": ["Cr", "Mn", "Co"], "about": "r²SCAN relaxations, from a learned potential's search, with the other methods as single points on those structures, scaled to their own lattices. They're at 0 K, with one guest in a small periodic cell. In our tests on 6 cases at interfaces, twice the area moved the lowest segregation energy by 0.04 eV on average (8% of the mean size, and at most 0.11 eV), and the change in the work of separation by 0.07 eV on average (8% of the mean size, and at most 0.18 eV). Harder searches on other potentials found a form over 0.05 eV lower, in the bulk or at the interface, in none of 20 random cases, and on the faces in 4 of 20. None of those tests had a compound wire or SiO2. This sort missed its lab check, of the sign of a guest's effect on adhesion. With the guest in the lowest form that counted on either face, r²SCAN (in some cases r²SCAN+rVV10) had the right sign in 12 of 13 cases where it lowers a measured adhesion, and in 6 of 11 where it raises one (3 of 11 before we found values on oxides' faces unsound, and stopped counting them). With the guest kept on the wire's face those were 9 of 13 and 9 of 11. Most of the measurements are loose, and a bare face can be far more reactive than a real one."}], "members": [{"member": "H", "note": "In r²SCAN, PBEsol and RPBE, on the faces, the cell without the guest is magnetic, and the guest can change its moments. The clean Cu parts more easily within itself, so this isn't where the joint would break, and its own atoms may also gain by staying on the other face. ", "r²SCAN": -1.82, "PBEsol": -1.67, "RPBE": -1.8}, {"member": "B", "note": "In r²SCAN, PBEsol and RPBE, on the faces, the cell without the guest is magnetic, and the guest can change its moments. The clean Cu parts more easily within itself, so this isn't where the joint would break, and its own atoms may also gain by staying on the other face. ", "r²SCAN": -1.31, "PBEsol": -1.44, "RPBE": -1.28}, {"member": "C", "note": "In r²SCAN, PBEsol and RPBE, on the faces, the cell without the guest is magnetic, and the guest can change its moments. The clean Cu parts more easily within itself, so this isn't where the joint would break, and its own atoms may also gain by staying on the other face. ", "r²SCAN": -1.93, "PBEsol": -2.25, "RPBE": -1.75}, {"member": "O", "note": "In r²SCAN, PBEsol and RPBE, on the faces, the cell without the guest is magnetic, and the guest can change its moments. The clean Cu parts more easily within itself, so this isn't where the joint would break, and its own atoms may also gain by staying on the other face. ", "r²SCAN": -1.45, "PBEsol": -2.15, "RPBE": -1.53}, {"member": "F", "note": "In r²SCAN, PBEsol and RPBE, on the faces, the cell without the guest is magnetic, and the guest can change its moments. The clean Cu parts more easily within itself, so this isn't where the joint would break, and its own atoms may also gain by staying on the other face. ", "r²SCAN": -2.59, "PBEsol": -2.93, "RPBE": -2.55}, {"member": "Mg", "note": "In r²SCAN, PBEsol and RPBE, on the faces, the cell without the guest is magnetic, and the guest can change its moments. The clean Cu parts more easily within itself, so this isn't where the joint would break, and its own atoms may also gain by staying on the other face. ", "r²SCAN": -0.69, "PBEsol": -1.29, "RPBE": -0.83}, {"member": "Al", "note": "In r²SCAN, PBEsol and RPBE, on the faces, the cell without the guest is magnetic, and the guest can change its moments. The clean Cu parts more easily within itself, so this isn't where the joint would break, and its own atoms may also gain by staying on the other face. ", "r²SCAN": -0.5, "PBEsol": -0.76, "RPBE": -0.62}, {"member": "Si", "note": "In r²SCAN, PBEsol and RPBE, on the faces, the cell without the guest is magnetic, and the guest can change its moments. The clean Cu parts more easily within itself, so this isn't where the joint would break, and its own atoms may also gain by staying on the other face. ", "r²SCAN": -0.5, "PBEsol": -0.69, "RPBE": -0.64}, {"member": "P", "note": "In r²SCAN, PBEsol and RPBE, on the faces, the cell without the guest is magnetic, and the guest can change its moments. The clean Cu parts more easily within itself, so this isn't where the joint would break, and its own atoms may also gain by staying on the other face. ", "r²SCAN": -1.37, "PBEsol": -1.69, "RPBE": -1.58}, {"member": "S", "note": "In r²SCAN, PBEsol and RPBE, on the faces, the cell without the guest is magnetic, and the guest can change its moments. The clean Cu parts more easily within itself, so this isn't where the joint would break, and its own atoms may also gain by staying on the other face. ", "r²SCAN": -2.19, "PBEsol": -2.5, "RPBE": -2.13}, {"member": "Cl", "note": "In r²SCAN, PBEsol and RPBE, on the faces, the cell without the guest is magnetic, and the guest can change its moments. The clean Cu parts more easily within itself, so this isn't where the joint would break, and its own atoms may also gain by staying on the other face. ", "r²SCAN": -3.52, "PBEsol": -3.57, "RPBE": -3.33}, {"member": "Ti", "note": "In r²SCAN, PBEsol and RPBE, on the faces, the cell without the guest is magnetic, and the guest can change its moments. The clean Cu parts more easily within itself, so this isn't where the joint would break, and its own atoms may also gain by staying on the other face. ", "r²SCAN": 0.64, "PBEsol": 0.56, "RPBE": 0.56}, {"member": "V", "note": "In r²SCAN, PBEsol and RPBE, on the faces, the cell without the guest is magnetic, and the guest can change its moments. The clean Cu parts more easily within itself, so this isn't where the joint would break, and its own atoms may also gain by staying on the other face. ", "r²SCAN": 0.21, "PBEsol": 0.19, "RPBE": 0.15}, {"member": "Cr", "r²SCAN": -0.09, "PBEsol": 0.03, "RPBE": -0.13}, {"member": "Mn", "r²SCAN": 0.11, "PBEsol": 0.04, "RPBE": 0.0}, {"member": "Co", "r²SCAN": 0.24, "PBEsol": 0.12, "RPBE": -0.02}, {"member": "Ni", "note": "In r²SCAN, PBEsol and RPBE, on the faces, the cell without the guest is magnetic, and the guest can change its moments. The clean Cu parts more easily within itself, so this isn't where the joint would break, and its own atoms may also gain by staying on the other face. ", "r²SCAN": 0.39, "PBEsol": 0.35, "RPBE": 0.19}, {"member": "Zn", "note": "In r²SCAN, PBEsol and RPBE, on the faces, the cell without the guest is magnetic, and the guest can change its moments. The clean Cu parts more easily within itself, so this isn't where the joint would break, and its own atoms may also gain by staying on the other face. ", "r²SCAN": -0.37, "PBEsol": -0.86, "RPBE": -0.8}, {"member": "Ga", "note": "In r²SCAN, PBEsol and RPBE, on the faces, the cell without the guest is magnetic, and the guest can change its moments. The clean Cu parts more easily within itself, so this isn't where the joint would break, and its own atoms may also gain by staying on the other face. ", "r²SCAN": -0.98, "PBEsol": -1.3, "RPBE": -1.21}, {"member": "Ge", "note": "In r²SCAN, PBEsol and RPBE, on the faces, the cell without the guest is magnetic, and the guest can change its moments. The clean Cu parts more easily within itself, so this isn't where the joint would break, and its own atoms may also gain by staying on the other face. ", "r²SCAN": -1.01, "PBEsol": -1.24, "RPBE": -1.15}, {"member": "Zr", "note": "In r²SCAN, PBEsol and RPBE, on the faces, the cell without the guest is magnetic, and the guest can change its moments. The clean Cu parts more easily within itself, so this isn't where the joint would break, and its own atoms may also gain by staying on the other face. ", "r²SCAN": 0.44, "PBEsol": 0.31, "RPBE": 0.55}, {"member": "Mo", "note": "In r²SCAN, PBEsol and RPBE, on the faces, the cell without the guest is magnetic, and the guest can change its moments. The clean Cu parts more easily within itself, so this isn't where the joint would break, and its own atoms may also gain by staying on the other face. ", "r²SCAN": 0.69, "PBEsol": 0.77, "RPBE": 0.57}, {"member": "Ru", "note": "In r²SCAN, PBEsol and RPBE, on the faces, the cell without the guest is magnetic, and the guest can change its moments. The clean Cu parts more easily within itself, so this isn't where the joint would break, and its own atoms may also gain by staying on the other face. ", "r²SCAN": 0.03, "PBEsol": 0.06, "RPBE": -0.15}, {"member": "Pd", "note": "In r²SCAN, PBEsol and RPBE, on the faces, the cell without the guest is magnetic, and the guest can change its moments. The clean Cu parts more easily within itself, so this isn't where the joint would break, and its own atoms may also gain by staying on the other face. ", "r²SCAN": -0.2, "PBEsol": -0.47, "RPBE": -0.44}, {"member": "Ag", "note": "In r²SCAN, PBEsol and RPBE, on the faces, the cell without the guest is magnetic, and the guest can change its moments. The clean Cu parts more easily within itself, so this isn't where the joint would break, and its own atoms may also gain by staying on the other face. ", "r²SCAN": -0.37, "PBEsol": -0.58, "RPBE": -0.62}, {"member": "In", "note": "In r²SCAN, PBEsol and RPBE, on the faces, the cell without the guest is magnetic, and the guest can change its moments. The clean Cu parts more easily within itself, so this isn't where the joint would break, and its own atoms may also gain by staying on the other face. ", "r²SCAN": -1.56, "PBEsol": -1.85, "RPBE": -1.65}, {"member": "Sn", "note": "In r²SCAN, PBEsol and RPBE, on the faces, the cell without the guest is magnetic, and the guest can change its moments. The clean Cu parts more easily within itself, so this isn't where the joint would break, and its own atoms may also gain by staying on the other face. ", "r²SCAN": -1.68, "PBEsol": -1.88, "RPBE": -1.63}, {"member": "Hf", "note": "In r²SCAN, PBEsol and RPBE, on the faces, the cell without the guest is magnetic, and the guest can change its moments. The clean Cu parts more easily within itself, so this isn't where the joint would break, and its own atoms may also gain by staying on the other face. ", "r²SCAN": 0.93, "PBEsol": 0.68, "RPBE": 0.87}, {"member": "Ta", "note": "In r²SCAN, PBEsol and RPBE, on the faces, the cell without the guest is magnetic, and the guest can change its moments. The clean Cu parts more easily within itself, so this isn't where the joint would break, and its own atoms may also gain by staying on the other face. ", "r²SCAN": 1.36, "PBEsol": 1.38, "RPBE": 1.29}, {"member": "W", "note": "In r²SCAN, PBEsol and RPBE, on the faces, the cell without the guest is magnetic, and the guest can change its moments. The clean Cu parts more easily within itself, so this isn't where the joint would break, and its own atoms may also gain by staying on the other face. ", "r²SCAN": 1.31, "PBEsol": 1.58, "RPBE": 1.23}, {"member": "Re", "note": "In r²SCAN, PBEsol and RPBE, on the faces, the cell without the guest is magnetic, and the guest can change its moments. The clean Cu parts more easily within itself, so this isn't where the joint would break, and its own atoms may also gain by staying on the other face. ", "r²SCAN": 1.1, "PBEsol": 1.08, "RPBE": 0.84}, {"member": "Pt", "note": "In r²SCAN, PBEsol and RPBE, on the faces, the cell without the guest is magnetic, and the guest can change its moments. The clean Cu parts more easily within itself, so this isn't where the joint would break, and its own atoms may also gain by staying on the other face. ", "r²SCAN": -0.14, "PBEsol": -0.39, "RPBE": -0.37}, {"member": "Au", "note": "In r²SCAN, PBEsol and RPBE, on the faces, the cell without the guest is magnetic, and the guest can change its moments. The clean Cu parts more easily within itself, so this isn't where the joint would break, and its own atoms may also gain by staying on the other face. ", "r²SCAN": -0.14, "PBEsol": -0.38, "RPBE": -0.41}, {"member": "Bi", "note": "In r²SCAN, PBEsol and RPBE, on the faces, the cell without the guest is magnetic, and the guest can change its moments. The clean Cu parts more easily within itself, so this isn't where the joint would break, and its own atoms may also gain by staying on the other face. ", "r²SCAN": -3.46, "PBEsol": -3.66, "RPBE": -3.18}], "agreement": {"margin": 0.05, "PBEsol against r²SCAN": {"on_each_member's_sign": {"agree": 31, "disagree": 0, "too_close_to_tell": 3}, "on_each_pair's_order": {"agree": 535, "disagree": 9, "too_close_to_tell": 17}, "mean_difference": -0.176, "mean_absolute_difference_as_percent_of_the_mean_size": 20.7, "mean_absolute_difference_in_changes_between_members_as_percent_of_their_mean_size": 15.9}, "RPBE against r²SCAN": {"on_each_member's_sign": {"agree": 31, "disagree": 0, "too_close_to_tell": 3}, "on_each_pair's_order": {"agree": 535, "disagree": 2, "too_close_to_tell": 24}, "mean_difference": -0.0921, "mean_absolute_difference_as_percent_of_the_mean_size": 14.3, "mean_absolute_difference_in_changes_between_members_as_percent_of_their_mean_size": 11.9}}}]}